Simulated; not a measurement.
{"formula": "C10H6CaN4O4", "space_group": "I4_1/amd", "property": "orbital make-up of the electronic states", "method": {"name": "r²SCAN+rVV10, with Löwdin's projections of the states", "program": "our DFT code", "known_error": "In our tests on 61 crystals, our DFT code and VASP agreed within 0.05 eV on a centre and 1 point on a share nine times in ten, but another choice of orbitals often changes a share by 10 to 60% of itself, and typically moves a centre by 0.1 eV, or by 0.3 for an early metal's d and 0.7 for a metal's p."}, "notes": ["Our DFT code projects the states on free atoms' orbitals, made orthogonal by Löwdin's method, and our own script averages over energy, so counts and shares are approximate.", "A shell's centre is the mean energy of the middle 80% of its filled states, over all its element's atoms, and its marks are the means around their 10% and 90% points. Its count includes its share of the bonds, so a formally empty shell has one too.", "Energies are from the valence-band top, and states are counted down to −12 eV. A shell may have gaps between its marks, so its centre is a mean and needn't be a level. Weight in a distant band can pull a mark far out, and the centre too.", "The shares of the highest filled and the lowest empty state are means over any states that are degenerate with them. Those within 0.3 eV can differ, since a flatter band nearby can outweigh that state.", "The rest of the states lies in shells that aren't named, such as most elements' outer s, or in no orbital, as between the atoms. Most metals' empty p shells aren't projected on, so their neighbours' counts and shares take in part of that weight.", "The empty d shell of Ca is projected on for the shares, and not for the counts.", "The d shell of Ca is wide enough to take in part of the neighbours' states, so its weight in the filled states can be too high.", "The remaining notes are on the crystal's structure and ground state.", "The gap in r²SCAN+rVV10 is typically 20 to 30% too narrow, by our tests."], "caution": "Some of these results are doubtful; see the notes after them.", "structure": {"origin_choice": 2, "cell": {"a": 6.495, "c": 25.402}, "sites": [["Ca", "4a", 0, 0.75, 0.125], ["C", "8e", 0, 0.25, 0.1081], ["C", "8e", 0, 0.25, 0.168], ["C", "8e", 0, 0.25, 0.2727], ["C", "16h", 0, 0.0676, 0.2444], ["O", "16h", 0, 0.0782, 0.0857], ["N", "16h", 0, 0.0668, 0.1917], ["H", "8e", 0, 0.25, 0.3153], ["H", "16h", 0, 0.0802, 0.7358]], "relaxed_in": "r²SCAN+rVV10", "starting_structure": "a measured one from the Crystallography Open Database"}, "values": {"filled_shells": {"C 2p": {"electrons_per_atom": 2.5, "centre_eV": -5.22, "lower_mark_eV": -10.2, "upper_mark_eV": -1.2}, "O 2p": {"electrons_per_atom": 4.8, "centre_eV": -2.43, "lower_mark_eV": -6.1, "upper_mark_eV": -0.3}, "N 2p": {"electrons_per_atom": 3.7, "centre_eV": -3.76, "lower_mark_eV": -9.8, "upper_mark_eV": -0.6}, "H 1s": {"electrons_per_atom": 0.7, "centre_eV": -5.91, "lower_mark_eV": -10.4, "upper_mark_eV": -2.8}}, "shares_within_0.3_eV_of_the_valence_band_top_percent": {"O 2p": 48, "N 2p": 31, "C 2p": 9, "Ca 3d": 2, "H 1s": 2, "the rest": 8}, "shares_within_0.3_eV_of_the_conduction_band_bottom_percent": {"C 2p": 61, "N 2p": 26, "O 2p": 9, "Ca 3d": 1, "the rest": 3}, "shares_of_the_highest_filled_state_percent": {"O 2p": 47, "N 2p": 31, "C 2p": 10, "H 1s": 2, "Ca 3d": 1, "the rest": 9}, "shares_of_the_lowest_empty_state_percent": {"C 2p": 62, "N 2p": 19, "O 2p": 14, "Ca 3d": 2, "the rest": 3}}, "ground_state": {"method": "r²SCAN+rVV10", "program": "our DFT code", "energy_above_hull_meV_per_atom": 218, "magnetic_order": "none"}, "notes_on_the_results": {"notes": ["What a shell has below the lowest energy that is counted, as in the 2s bands of N, O and F, is left out, so its count can be short. That limit may run through a band here, so the marks and centres of C 2p and H 1s may depend on it."]}, "run_times": {"this_property": ["Our DFT code, r²SCAN+rVV10 single point with density of states, 2 runs (50 atoms, 4×4×4 k-mesh, 9×9×9 k-mesh for the density of states): 51 to 55 s each on 16 vCPUs (AMD EPYC).", "Of these, the runs added for the analysis of the shells (methods run: r²SCAN+rVV10) used 15 vCPU-minutes.", "Of these, the runs added for the analysis of the band edges (methods run: r²SCAN+rVV10) used 14 vCPU-minutes.", "A calculation may also rest on runs that weren't added for it."]}}